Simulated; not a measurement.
{"formula": "Sc2Cu5Zn12", "space_group": "R-3m", "property": "Bader charges", "method": {"name": "r²SCAN, with Bader's analysis of the density", "program": "our DFT code", "known_error": "In our tests on over 100 crystals, our DFT code's and VASP's mean charges of an element differed by 0.01 e in the median, and by about 0.3 e at most, in perchlorates, where our DFT code's match a calculation with all the electrons."}, "notes": ["Sites are numbered by element in the order of the structure's list, and are given only where an element's atoms differ by 0.05 e or more.", "A Bader charge is not an oxidation state: in a salt it's usually smaller, and in an alloy it also counts how the atoms share the space.", "Our own script averages the atoms' charges, and gives any maximum of the density on a bond between two like atoms of a non-metal or metalloid to those atoms.", "Electrons between the atoms, as in an electride, count as an atom's unless the density has a maximum there."], "structure": {"cell": {"a": 8.597, "c": 12.652}, "sites": [["Sc", "6c", 0, 0, 0.3318], ["Cu", "6c", 0, 0, 0.1009], ["Cu", "9d", 0.5, 0, 0.5], ["Zn", "18f", 0.2949, 0, 0], ["Zn", "18h", 0.1665, 0.8335, 0.1822]], "relaxed_in": "r²SCAN", "starting_structure": "a calculated one from the Alexandria database"}, "values": {"mean_charges_e": {"Sc": 1.57, "Cu": -0.28, "Zn": -0.14}, "charges_of_unlike_sites_e": {"Cu1": -0.17, "Cu2": -0.35}, "mean_basin_volumes_Å3": {"Sc": 12.5, "Cu": 13.4, "Zn": 14.8}}, "ground_state": {"method": "r²SCAN", "program": "our DFT code", "energy_above_hull_meV_per_atom": 3, "magnetic_order": "none"}, "run_times": {"this_property": ["Our DFT code, r²SCAN single point with Bader charges (19 atoms, 400 k-points): 21 s on 16 vCPUs (AMD EPYC)."]}}